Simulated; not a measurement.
{"formula": "BaGdFe2O5", "space_group": "Pmma", "property": "Mössbauer parameters", "of": {"nucleus": "155Gd"}, "method": {"name": "r²SCAN", "program": "dft", "known_error": "In our tests its isomer shifts missed 17 measured ones by 0.02 mm/s on average, of a range of 0.7."}, "notes": ["The parameters are for atoms at rest. Velocities are for the γ ray of 86.5 keV. They are calculated without the U, on the structure and in the magnetic order that r²SCAN+U gave. The coupling is eQVzz, for the ground level's tabulated quadrupole moment Q of +1270 mb (Stone, IAEA, INDC(NDS)-0833, 2021).", "The isomer shift is against a source in SmPd₃, from the density at the nucleus by a straight line that is fitted to the measured shifts of 17 sites. Thirteen of those sites are in closely related silicides, and none is in an oxide. In our tests on three metals, Vzz was 0.4 to 1.6 times the measured one.", "Spin–orbit coupling is left out, which can move the gradients at and beside Gd. In our tests it moved some heavy elements' by next to nothing, and Bi's in Bi₂Se₃ by over half.", "The gradients are those of the magnetic state, whose order, uneven filling of the orbitals or slight distortion can give a site a gradient or an asymmetry that the structure's symmetry forbids.", "The remaining notes are on the crystal's structure and ground state.", "In our tests on oxides, the gap in r²SCAN with a U missed measured ones by 0.5 eV on average, and was about as often too wide as too narrow.", "r²SCAN+U can choose the wrong magnetic order, or give one to a crystal that really has none."], "caution": "The crystal's structure or ground state is in some doubt; see the notes after the results.", "structure": {"cell": {"a": 8.117, "b": 3.861, "c": 7.597}, "sites": [["Ba", "2a", 0, 0, 0], ["Gd", "2c", 0, 0, 0.5], ["Fe", "2f", 0.25, 0.5, 0.2529], ["Fe", "2f", 0.25, 0.5, 0.7326], ["O", "2e", 0.25, 0, 0.3114], ["O", "2e", 0.25, 0, 0.6811], ["O", "2f", 0.25, 0.5, 0.0046], ["O", "4j", 0.0131, 0.5, 0.3087]], "relaxed_in": "r²SCAN+U (U = 2.5 eV on Fe)", "starting_structure": "a measured one from the Crystallography Open Database"}, "values": {"sites": {"Gd": {"isomer_shift_mm_per_s": 0.57, "quadrupole_coupling_mm_per_s": 1.7, "Vzz_1e21_V_per_m2": 3.86, "asymmetry": 0.8, "Vzz_axis": "at 88° to its shortest bond (to O)"}}}, "ground_state": {"method": "r²SCAN+U", "program": "dft", "energy_above_hull_meV_per_atom": 12, "magnetic_order": "antiferromagnetic"}, "notes_on_the_results": {"notes": ["No hyperfine field is given, since in our tests at Eu and Gd its contact part was 3 to 8 times the whole measured field.", "The remaining notes are on the crystal's structure and ground state.", "The lowest calculated mixture of competing phases rests on the fitted energy of Fe, with which that metal's compounds are usually off by 0.1 eV for each of its atoms, and seldom by over 0.3. Alloys and other metal-rich compounds of Fe are left out in r²SCAN+U, and one of them might lower the mixture.", "The electrons with a U may settle in several states, and this is the lowest that a search found in this cell."]}, "run_times": {"this_property": ["r²SCAN single point, 2 runs (36 atoms, spin-polarised): 45 s (3×3×3 k-mesh) and 2.6 min (96 k-points) on 16 vCPUs (AMD EPYC).", "r²SCAN single point with electric field gradients (36 atoms, 96 k-points, spin-polarised): 2.9 min on 16 vCPUs (AMD EPYC).", "Together these used 1.7 vCPU-hours."]}}